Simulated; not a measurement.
{"formula": "Zr2TiNi4As4", "space_group": "Pm", "property": "orbital make-up of the electronic states", "method": {"name": "r²SCAN, with Löwdin's projections of the states", "program": "our DFT code", "known_error": "In our tests on 61 crystals, our DFT code and VASP agreed within 0.05 eV on a centre and 1 point on a share nine times in ten, but another choice of orbitals often changes a share by 10 to 60% of itself, and typically moves a centre by 0.1 eV, or by 0.3 for an early metal's d and 0.7 for a metal's p."}, "notes": ["Our DFT code projects the states on free atoms' orbitals, made orthogonal by Löwdin's method, and our own script averages over energy, so counts and shares are approximate.", "A shell's centre is the mean energy of the middle 80% of its filled states, over all its element's atoms, and its marks are the means around their 10% and 90% points. Its count includes its share of the bonds, so a formally empty shell has one too.", "Energies are from the Fermi level, and states are counted down to −12 eV, or −17 for Zr 4d, Ti 3d, As 4s and As 4p. A shell may have gaps between its marks, so its centre is a mean and needn't be a level. Weight in a distant band can pull a mark far out, and the centre too.", "Densities of states are of both spins, and are converged to about 5%, except beside narrow peaks and in dips. Those at the Fermi level are averaged over about 0.1 eV, so beside a steep edge they take in its tail.", "The rest of the states lies in shells that aren't named, such as most elements' outer s, or in no orbital, as between the atoms. Most metals' empty p shells aren't projected on, so their neighbours' counts and shares take in part of that weight."], "values": {"filled_shells": {"Zr 4d": {"electrons_per_atom": 3.2, "centre_eV": -3.06, "lower_mark_eV": -7.9, "upper_mark_eV": -0.7}, "Ti 3d": {"electrons_per_atom": 3.0, "centre_eV": -2.33, "lower_mark_eV": -6.3, "upper_mark_eV": -0.6}, "Ni 3d": {"electrons_per_atom": 8.9, "centre_eV": -2.3, "lower_mark_eV": -4.1, "upper_mark_eV": -1.0}, "As 4s": {"electrons_per_atom": 1.6, "centre_eV": -12.2, "lower_mark_eV": -13.1, "upper_mark_eV": -8.7}, "As 4p": {"electrons_per_atom": 3.8, "centre_eV": -4.41, "lower_mark_eV": -6.4, "upper_mark_eV": -1.5}}, "states_at_the_fermi_level_per_eV_per_atom": 0.19, "mean_states_per_eV_per_atom_in_ranges_from_the_fermi_level": {"−1.5 to 0 eV": 0.67, "−0.3 to 0 eV": 0.17, "0 to 0.3 eV": 0.57, "0 to 1.5 eV": 0.6}, "shares_at_the_fermi_level_percent": {"Ni 3d": 36, "Zr 4d": 25, "Ti 3d": 20, "As 4p": 13, "As 4s": 1, "the rest": 4}, "states_at_the_fermi_level_per_eV_per_atom_of_its_element": {"Zr 4d": 0.26, "Ti 3d": 0.43, "Ni 3d": 0.19, "As 4s": 0.006, "As 4p": 0.07}}, "structure": {"cell": {"a": 6.308, "b": 3.769, "c": 7.176, "beta": 90.12}, "sites": [["Zr", "1a", 0, 0, 0], ["Zr", "1b", 0.0592, 0.5, 0.6194], ["Ti", "1a", 0.5086, 0, 0.1287], ["Ni", "1a", 0.3881, 0, 0.7494], ["Ni", "1a", 0.9063, 0, 0.3699], ["Ni", "1b", 0.1644, 0.5, 0.2515], ["Ni", "1b", 0.6782, 0.5, 0.871], ["As", "1a", 0.3012, 0, 0.4252], ["As", "1a", 0.7534, 0, 0.6785], ["As", "1b", 0.3061, 0.5, 0.9388], ["As", "1b", 0.7732, 0.5, 0.2088]], "relaxed_in": "r²SCAN", "starting_structure": "a calculated one from the Open Quantum Materials Database"}, "ground_state": {"method": "r²SCAN", "program": "our DFT code", "energy_above_hull_meV_per_atom": 28, "magnetic_order": "none"}, "notes_on_the_results": {"notes": ["Within 1.5 eV of the Fermi level the density of states, per eV and atom and averaged over about 0.1 eV, is highest (1.09) at −0.65 eV. Within 1.5 eV of the Fermi level it is lowest (0.15) at −0.05 eV."]}, "run_times": {"this_property": ["Our DFT code, r²SCAN single point with density of states (11 atoms, 300 k-points, 1,683-point k-mesh for the density of states): 87 s on 16 vCPUs (AMD EPYC)."]}}